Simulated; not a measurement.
{"formula": "CaLaGa3OS6", "space_group": "P2_1", "property": "effective masses", "method": {"name": "r²SCAN without spin–orbit coupling or phonons, as the bare bands' conductivity masses, averaged over each edge's carriers at 300 K", "program": "The DFT code and BoltzTraP2 26.3.1", "known_error": "In our tests against HSE06 with spin–orbit coupling, r²SCAN's mean masses were 8% off for the electrons of 12 semiconductors and 13% off for the holes of nine, which were mostly too light."}, "notes": ["A carrier's mass is the harmonic mean over directions.", "The distance to the next band is the least at one k-point, among the states within 0.1 eV of the edge.", "A density-of-states mass gives the effective density of states at 300 K, and can lie under the conductivity mass where a band isn't parabolic.", "Coordinates of k are in the reciprocal axes of the conventional cell.", "The remaining notes are on the crystal's structure and ground state.", "The gap in r²SCAN is typically 20 to 30% too narrow, by our tests."], "values": {"electron_mass_mₑ": 0.92, "electron_masses_by_direction_mₑ": {"at 23° from a": 0.76, "along b": 0.9, "at 10° from [101]": 1.2}, "electron_density_of_states_mass_mₑ": 0.75, "effective_density_of_conduction_states_at_300_K_per_cm3": 1.6e+19, "conduction_bottom_at": "Γ", "distance_to_the_next_conduction_band_eV": 0.25, "hole_mass_mₑ": 2.0, "hole_masses_by_direction_mₑ": {"along b": 1.6, "at 7° from c": 2.0, "at 7° from the normal to the bc plane": 2.5}, "hole_density_of_states_mass_mₑ": 4.2, "effective_density_of_valence_states_at_300_K_per_cm3": 2.2e+20, "valence_top_at": "near k = (0, 0.46, 0.5)", "distance_to_the_next_valence_band_eV": 0.0}, "structure": {"cell": {"a": 6.058, "b": 9.33, "c": 9.325, "beta": 90.11}, "sites": [["Ca", "2a", 0.0118, 0, 0.4059], ["La", "2a", 0.013, 0.3044, 0.1005], ["Ga", "2a", 0.4295, 0.0275, 0.1234], ["Ga", "2a", 0.4307, 0.2808, 0.3765], ["Ga", "2a", 0.5003, 0.1554, 0.7441], ["O", "2a", 0.2842, 0.1606, 0.2422], ["S", "2a", 0.2065, 0.7867, 0.6165], ["S", "2a", 0.2071, 0.5174, 0.8854], ["S", "2a", 0.2493, 0.2193, 0.5791], ["S", "2a", 0.2504, 0.488, 0.3196], ["S", "2a", 0.2541, 0.0852, 0.9141], ["S", "2a", 0.2521, 0.8232, 0.1857]], "relaxed_in": "r²SCAN", "starting_structure": "a calculated one from the Materials Project"}, "ground_state": {"method": "r²SCAN", "program": "dft", "energy_above_hull_meV_per_atom": 0, "magnetic_order": "none"}, "run_times": {"this_property": ["r²SCAN single point with band energies, 6 runs (24 atoms, 16 k-points): from 19 s (bands at 38 k-points) to 1.7 min (bands at 320 k-points) on 16 vCPUs (AMD EPYC), summing to 6.8 min.", "r²SCAN single point with band energies (24 atoms, 16 k-points, bands at 1 k-point): 35 s on 4 vCPUs (AMD EPYC).", "BoltzTraP2, band interpolation and Boltzmann transport (24 atoms, 10 bands, 621 irreducible k-points): 19 s on 4 vCPUs (AMD EPYC).", "Together these used 1.9 vCPU-hours."]}}